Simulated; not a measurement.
{"formula": "Rb2PuSi3O9", "space_group": "P6_3/m", "property": "electric field gradients and quadrupole couplings", "method": {"name": "r²SCAN+U (U = 1 eV on Pu)", "program": "dft", "known_error": "In our tests on 74 crystals, none a known magnet or with a U, 83 quadrupole couplings lay typically 10% from the measured ones, but small ones can be far off, and in four salts with nearly degenerate d orbitals Fe's Mössbauer splittings were mostly 1.6 to 3 times too large."}, "notes": ["The gradients are for atoms at rest. Vzz is the tensor's principal value of largest size. A coupling is the size of eQVzz/h, for the isotope's tabulated quadrupole moment Q (Stone, IAEA, INDC(NDS)-0833, 2021). A site's number counts its element's sites in the structure's order.", "Spin–orbit coupling is left out, which can move the gradients at and beside Pu. In our tests it moved some heavy elements' by next to nothing, and Bi's in Bi₂Se₃ by over half.", "The gradients are those of the magnetic state, whose order, uneven filling of the orbitals or slight distortion can give a site a gradient or an asymmetry that the structure's symmetry forbids. Where it makes a site's atoms differ, the largest is given. An NQR line leaves out the hyperfine field of that order, which would split it.", "The remaining notes are on the crystal's structure and ground state.", "r²SCAN+U can choose the wrong magnetic order, or give one to a crystal that really has none."], "caution": "Some of these results are doubtful; see the notes after them.", "values": {"sites": {"Rb": {"Vzz_1e21_V_per_m2": 5.67, "asymmetry": 0.0, "Vzz_axis": "along c", "isotope": "87Rb", "quadrupole_coupling_size_MHz": 18.3, "highest_NQR_line_MHz": 9.15}, "Pu": {"Vzz_1e21_V_per_m2": null}, "Si": {"Vzz_1e21_V_per_m2": 3.21, "asymmetry": 0.91}, "O1": {"Vzz_1e21_V_per_m2": 7.67, "asymmetry": 0.36, "isotope": "17O", "quadrupole_coupling_size_MHz": 4.75, "highest_NQR_line_MHz": 1.39}, "O2": {"Vzz_1e21_V_per_m2": 4.43, "asymmetry": 0.31, "isotope": "17O", "quadrupole_coupling_size_MHz": 2.74, "highest_NQR_line_MHz": 0.808}}}, "structure": {"cell": {"a": 7.179, "c": 10.64}, "sites": [["Rb", "4f", "1/3", "2/3", 0.0578], ["Pu", "2b", 0, 0, 0], ["Si", "6h", 0.3944, 0.1327, 0.25], ["O", "6h", 0.4919, 0.3949, 0.25], ["O", "12i", 0.0287, 0.7626, 0.6219]], "relaxed_in": "r²SCAN+U (U = 1 eV on Pu)", "starting_structure": "a guess, made by putting other elements into another crystal's structure, and relaxing or resizing it with learned potentials"}, "ground_state": {"method": "r²SCAN+U", "program": "dft", "energy_above_hull_meV_per_atom": 0, "magnetic_order": "ferromagnetic", "kind_of_order_is_decided_in_this_method": false}, "notes_on_the_results": {"notes": ["In 10²¹ V/m², Vzz comes out as −30.1 (asymmetry 0.00) at Pu. That isn't given as a value, since the f shell may be partly filled, and this calculation can't be relied on for which of its orbitals are filled.", "Where the asymmetry is near 1, Vzz's sign and axis say little.", "The remaining notes are on the crystal's structure and ground state.", "The ground state's moments on plutonium are the spins alone, without the orbital moments that spin–orbit coupling brings. The real moments on plutonium, and their order, may be quite different, or they may vanish.", "The magnetic order is undecided, since the lowest states are too close to rank with confidence.", "The gap depends on the order: in r²SCAN+U and on the same k-points, another state, with opposed spins and no net moment, has a gap that is 0.19 eV wider.", "The electrons with a U may settle in several states, and this is the lowest that a search found in this cell."]}, "run_times": {"this_property": ["r²SCAN+U single point with electric field gradients (30 atoms, 144 k-points, spin-polarised): 62 s on 16 vCPUs (Intel Xeon)."]}}